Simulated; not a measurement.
{"series": "Ions by the loss of Cp from RhCpL (L neutral), in the gas", "what_changes": "the ligand L", "about": "These values are gathered from the members' own records, and the series may have further members that aren't given here. A pair of members is compared in the methods that have both. The methods disagree on it if two put it in opposite orders, each by more than any stated margin, and it's otherwise too close to tell if one is within that margin. Signs are counted likewise. A percentage is null where the mean size is within the margin. Agreement between methods doesn't show that they're right.", "quantities": [{"quantity": "the threshold at 0 K of dissociative attachment, with the electron on what is lost, in eV"}, {"quantity": "the threshold at 0 K of dissociative ionisation, in eV", "methods_and_checks": ["A threshold is the least energy that an electron has to bring for the parts at rest, with no barrier or resonance calculated, and a negative one means that the step gives out energy. Single points in PySCF, in a triple-zeta basis with diffuse functions (quadruple zeta for CCSD(T)), on ωB97X-D3(BJ) structures, with a shared spin–orbit shift and, unless the value is vertical, zero-point energy. A member may never have been made. Each ion has the lowest form that any start reached. Other isomers weren't searched for, and may lie lower. The check that follows covers only the members that are marked as within it. On 16 measured thresholds of dissociative ionisation (of halomethanes, three hydrides and three carbonyls), ωB97M-V is off by a mean of 0.25 eV (2.1%), which passes the limit of 3% that was set beforehand, as do its trends."], "members": [{"member": "e⁻ + RhCp(cod) → Rh(cod)⁺ + Cp + 2 e⁻ (L = cod, 1,5-cyclooctadiene)", "ωB97M-V": 9.88, "PBE0-D3(BJ)": 9.79, "r²SCAN-D4": 9.8, "B2GP-PLYP-D3(BJ)": 10.25}, {"member": "e⁻ + RhCp(chd) → Rh(chd)⁺ + Cp + 2 e⁻ (L = chd, 1,3-cyclohexadiene)", "ωB97M-V": 10.23, "PBE0-D3(BJ)": 10.22, "r²SCAN-D4": 10.25, "B2GP-PLYP-D3(BJ)": 10.56}, {"member": "e⁻ + RhCp(C4H6) → Rh(C4H6)⁺ + Cp + 2 e⁻ (L = C4H6, butadiene)", "ωB97M-V": 10.48, "PBE0-D3(BJ)": 10.52, "r²SCAN-D4": 10.57, "B2GP-PLYP-D3(BJ)": 10.84}, {"member": "e⁻ + RhCp(C2H4) → Rh(C2H4)⁺ + Cp + 2 e⁻ (L = C2H4, ethylene)", "note": "ωB97M-V is 0.57 eV from CCSD(T) for this value, so the main value is unsure. CCSD(T) is unsure, since its triples move it by 0.85 eV for this value.", "ωB97M-V": 10.15, "PBE0-D3(BJ)": 10.23, "r²SCAN-D4": 10.44, "B2GP-PLYP-D3(BJ)": 10.69, "CCSD(T)": 10.72}, {"member": "e⁻ + RhCp(vtms) → Rh(vtms)⁺ (rearranged) + Cp + 2 e⁻ (L = vtms, vinyltrimethylsilane)", "note": "RhCp(vtms) has 1 further Rh–C contact at a bonding distance (2.47 Å) and 1 further Rh–H contact at a bonding distance (1.88 Å). Rh(vtms)⁺ has 1 stretched or broken Si–C bond (2.95 Å), 1 new Rh–Si contact at a bonding distance (2.37 Å) and 1 new Rh–C contact at a bonding distance (1.96 Å). So this value isn't comparable with an intact ion's.", "ωB97M-V": 9.9, "PBE0-D3(BJ)": 9.78, "r²SCAN-D4": 9.64, "B2GP-PLYP-D3(BJ)": 9.92}, {"member": "e⁻ + RhCp(C2Me2) → Rh(C2Me2)⁺ + Cp + 2 e⁻ (L = C2Me2, 2-butyne)", "note": "The methods disagree on the spin of Rh(C2Me2)⁺: the singlet is lower in r²SCAN-D4, by up to 0.07 eV. The relaxed Rh(C2Me2)⁺ is taken as the triplet in every method.", "ωB97M-V": 10.53, "PBE0-D3(BJ)": 10.71, "r²SCAN-D4": 11.0, "B2GP-PLYP-D3(BJ)": 11.29}, {"member": "e⁻ + RhCp(CO) → Rh(CO)⁺ + Cp + 2 e⁻ (L = CO, carbonyl)", "note": "The methods disagree on the spin of RhCp(CO): the triplet is lower in r²SCAN-D4, by up to 0.03 eV. The relaxed RhCp(CO) is taken as the singlet in every method. ωB97M-V is 0.57 eV from CCSD(T) for this value, so the main value is unsure. Its own record has more doubts.", "ωB97M-V": 10.52, "PBE0-D3(BJ)": 10.7, "r²SCAN-D4": 10.97, "B2GP-PLYP-D3(BJ)": 11.15, "CCSD(T)": 11.09}, {"member": "e⁻ + RhCp(N2) → Rh(N2)⁺ + Cp + 2 e⁻ (L = N2, dinitrogen)", "note": "ωB97M-V is 0.49 eV from CCSD(T) for this value, so the main value is unsure. CCSD(T) is unsure, since its triples move it by 0.76 eV for this value. Its own record has more doubts.", "ωB97M-V": 10.17, "PBE0-D3(BJ)": 10.48, "r²SCAN-D4": 10.87, "B2GP-PLYP-D3(BJ)": 10.57, "CCSD(T)": 10.66}, {"member": "e⁻ + RhCp(CNMe) → Rh(CNMe)⁺ + Cp + 2 e⁻ (L = CNMe, methyl isocyanide)", "note": "The singlet of RhCp(CNMe) lies too close to its triplet to be sure of its spin.", "ωB97M-V": 9.27, "PBE0-D3(BJ)": 9.44, "r²SCAN-D4": 9.73, "B2GP-PLYP-D3(BJ)": 9.62}, {"member": "e⁻ + RhCp(PF3) → Rh(PF3)⁺ + Cp + 2 e⁻ (L = PF3, trifluorophosphine)", "note": "The methods disagree on the spin of RhCp(PF3): the triplet is lower in PBE0-D3(BJ) and r²SCAN-D4, by up to 0.07 eV. The relaxed RhCp(PF3) is taken as the singlet in every method.", "ωB97M-V": 10.54, "PBE0-D3(BJ)": 10.56, "r²SCAN-D4": 10.73, "B2GP-PLYP-D3(BJ)": 11.08}, {"member": "e⁻ + RhCp(PH3) → Rh(PH3)⁺ + Cp + 2 e⁻ (L = PH3, phosphine)", "note": "ωB97M-V is 0.44 eV from CCSD(T) for this value, so the main value is unsure. CCSD(T) is unsure, since its triples move it by 0.65 eV for this value. Its own record has more doubts.", "ωB97M-V": 9.6, "PBE0-D3(BJ)": 9.68, "r²SCAN-D4": 9.92, "B2GP-PLYP-D3(BJ)": 9.89, "CCSD(T)": 10.04}, {"member": "e⁻ + RhCp(PMe3) → Rh(PMe3)⁺ + Cp + 2 e⁻ (L = PMe3, trimethylphosphine)", "note": "The singlet of RhCp(PMe3) lies too close to its triplet to be sure of its spin.", "ωB97M-V": 8.99, "PBE0-D3(BJ)": 8.95, "r²SCAN-D4": 9.14, "B2GP-PLYP-D3(BJ)": 9.22}, {"member": "e⁻ + RhCp(NH3) → Rh(NH3)⁺ + Cp + 2 e⁻ (L = NH3, ammine)", "note": "ωB97M-V is 0.45 eV from CCSD(T) for this value, so the main value is unsure. CCSD(T) is unsure, since its triples move it by 0.63 eV for this value.", "ωB97M-V": 9.24, "PBE0-D3(BJ)": 9.33, "r²SCAN-D4": 9.58, "B2GP-PLYP-D3(BJ)": 9.5, "CCSD(T)": 9.69}, {"member": "e⁻ + RhCp(NMe3) → Rh(NMe3)⁺ + Cp + 2 e⁻ (L = NMe3, trimethylamine)", "note": "The singlet of Rh(NMe3)⁺ lies too close to its triplet to be sure of its spin.", "ωB97M-V": 9.01, "PBE0-D3(BJ)": 9.02, "r²SCAN-D4": 9.21, "B2GP-PLYP-D3(BJ)": 9.21}, {"member": "e⁻ + RhCp(py) → Rh(py)⁺ (rearranged) + Cp + 2 e⁻ (L = py, pyridine)", "note": "RhCp(py) has 4 further Rh–C contacts at a bonding distance (2.09, 2.10, 2.12 Å). Rh(py)⁺ has 3 stretched or broken Rh–C bonds (4.31, 4.85 Å). So this value isn't comparable with an intact ion's.", "ωB97M-V": 9.69, "PBE0-D3(BJ)": 9.82, "r²SCAN-D4": 10.11, "B2GP-PLYP-D3(BJ)": 10.43}, {"member": "e⁻ + RhCp(NCMe) → Rh(NCMe)⁺ (rearranged) + Cp + 2 e⁻ (L = NCMe, acetonitrile)", "note": "RhCp(NCMe) has 1 further Rh–C contact at a bonding distance (1.96 Å). Rh(NCMe)⁺ has 1 stretched or broken Rh–C bond (3.20 Å). So this value isn't comparable with an intact ion's.", "ωB97M-V": 9.41, "PBE0-D3(BJ)": 9.67, "r²SCAN-D4": 10.09, "B2GP-PLYP-D3(BJ)": 10.12}, {"member": "e⁻ + RhCp(OH2) → Rh(OH2)⁺ + Cp + 2 e⁻ (L = OH2, aqua)", "note": "ωB97M-V is 0.41 eV from CCSD(T) for this value, so the main value is unsure. CCSD(T) is unsure, since its triples move it by 0.65 eV for this value. Its own record has more doubts.", "ωB97M-V": 9.48, "PBE0-D3(BJ)": 9.62, "r²SCAN-D4": 9.89, "B2GP-PLYP-D3(BJ)": 9.72, "CCSD(T)": 9.9}, {"member": "e⁻ + RhCp(thf) → Rh(thf)⁺ + Cp + 2 e⁻ (L = thf, tetrahydrofuran)", "ωB97M-V": 9.16, "PBE0-D3(BJ)": 9.21, "r²SCAN-D4": 9.48, "B2GP-PLYP-D3(BJ)": 9.34}, {"member": "e⁻ + RhCp(SMe2) → Rh(SMe2)⁺ + Cp + 2 e⁻ (L = SMe2, dimethyl sulfide)", "note": "The methods disagree on the spin of RhCp(SMe2): the singlet is lower in B2GP-PLYP-D3(BJ), by up to 0.13 eV. The relaxed RhCp(SMe2) is taken as the triplet in every method.", "ωB97M-V": 9.24, "PBE0-D3(BJ)": 9.27, "r²SCAN-D4": 9.47, "B2GP-PLYP-D3(BJ)": 9.51}], "agreement": {"margin": 0.05, "all methods": {"on_each_member's_sign": {"agree": 19, "disagree": 0}, "on_each_pair's_order": {"agree": 141, "disagree": 16, "too_close_to_tell": 14}}, "PBE0-D3(BJ) against ωB97M-V": {"on_each_member's_sign": {"agree": 19, "disagree": 0}, "on_each_pair's_order": {"agree": 152, "disagree": 1, "too_close_to_tell": 18}, "mean_difference": 0.0795, "mean_absolute_difference_as_percent_of_the_mean_size": 1.1, "mean_absolute_difference_in_changes_between_members_as_percent_of_their_mean_size": 20.1}, "r²SCAN-D4 against ωB97M-V": {"on_each_member's_sign": {"agree": 19, "disagree": 0}, "on_each_pair's_order": {"agree": 142, "disagree": 15, "too_close_to_tell": 14}, "mean_difference": 0.284, "mean_absolute_difference_as_percent_of_the_mean_size": 3.3, "mean_absolute_difference_in_changes_between_members_as_percent_of_their_mean_size": 42.6}, "B2GP-PLYP-D3(BJ) against ωB97M-V": {"on_each_member's_sign": {"agree": 19, "disagree": 0}, "on_each_pair's_order": {"agree": 152, "disagree": 6, "too_close_to_tell": 13}, "mean_difference": 0.391, "mean_absolute_difference_as_percent_of_the_mean_size": 4.0, "mean_absolute_difference_in_changes_between_members_as_percent_of_their_mean_size": 37.0}, "CCSD(T) against ωB97M-V": {"on_each_member's_sign": {"agree": 6, "disagree": 0}, "on_each_pair's_order": {"agree": 14, "disagree": 0, "too_close_to_tell": 1}, "mean_difference": 0.49, "mean_absolute_difference_as_percent_of_the_mean_size": 5.0, "mean_absolute_difference_in_changes_between_members_as_percent_of_their_mean_size": 13.1}}}, {"quantity": "the threshold at 0 K of dissociative attachment, with the electron on what remains, in eV"}]}